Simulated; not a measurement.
{"formula": "ErPdSb", "space_group": "F-43m", "property": "the elastic constants, and the bulk, shear and Young's moduli", "method": {"name": "small strains, starting from the crystal as relaxed in LDA", "program": "our DFT code", "run_in": "LDA", "as_run": ["Our DFT code strained the relaxed crystal, in LDA."], "in_general": "The cell is strained slightly along each independent direction, its atoms are relaxed, and the elastic constants are read from the stresses, in the ground state's own method and magnetic order. The moduli are Hill's means for a dense polycrystal at 0 K. They say how a perfect crystal gives at first, and nothing of when it yields or breaks. Our DFT code, VASP or ABINIT gives the forces and stresses, and our own scripts fit the constants to them. Outside our DFT code they also relax the atoms, and they correct VASP's stress for its cutoff.", "caveats": ["Our PAW files hold the 4f electrons of Er in the core, as those of a trivalent ion, so its 4f moments and levels are left out unless a method treats that shell by name."]}, "notes": ["Our DFT code strained the relaxed crystal, in LDA."], "values": {"bulk_modulus_in_GPa": 112, "shear_modulus_in_GPa": 54, "Young's_modulus_in_GPa": 139}, "structure": {"cell": {"a": 6.401}, "sites": [["Er", "4a", 0, 0, 0], ["Pd", "4c", 0.25, 0.25, 0.25], ["Sb", "4b", 0.5, 0.5, 0.5]], "relaxed_in": "LDA", "starting_structure": "a calculated one from the Materials Project"}, "notes_on_the_results": {"notes": ["Elastic constants in GPa (atoms relaxed under strains of about 1%): C₁₁ = 177, C₁₂ = 79.5, C₄₄ = 57.3.", "A polycrystal, by Hill's mean: bulk modulus 112 GPa, shear modulus 53.7 GPa, Young's modulus 139 GPa, Poisson's ratio 0.29."]}, "run_times": {"this_calculation": ["Our DFT code, LDA relaxation in a fixed cell for the elastic constants, 2 runs (3 atoms, 16×16×16 k-mesh, 4 steps): 16 to 22 s each on 16 vCPUs (AMD EPYC)."]}}